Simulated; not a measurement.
{"formula": "TaRhSe4", "space_group": "Pmn2_1", "property": "relaxed structure and formation energy", "method": {"name": "r²SCAN+rVV10", "program": "dft", "known_error": "On layered crystals in our tests, it missed measured formation enthalpies by 0.08 eV per atom and volumes by 1.9% on average. Its competing phases and elements may have used any of our builds. Put on one zero, their energies agreed within 0.13 meV per atom in nine of ten, but about one magnetic run in fifty ended in another state."}, "notes": ["A learned potential took the relaxation's first steps, and DFT finished it. No distortion of lower symmetry was looked for, except any that an order of spins or orbitals brings, so the crystal may be unstable against one.", "The values with spin–orbit coupling rest on a further run, with no atom moved. All the others leave it out.", "The hull is built from a list of measured and predicted phases of these elements, in the same method. Most of those were relaxed by a learned potential and then loosely by DFT, which in a few left the potential's cell as it was.", "In our tests the cohesive energies of 22 transition metals missed by 0.4 eV per atom on average, and a compound carries its elements' errors in proportion.", "A label such as Rh1 counts that element's sites, in the structure's order.", "The formation energy is relative to fcc Rh, bcc Ta and trigonal Se.", "Our list of phases has no other structure of this formula, so none was compared."], "caution": "Some of these results are doubtful; see the notes after them.", "values": {"formation_energy_eV_per_atom": -0.788, "energy_above_hull_meV_per_atom": 0, "cohesive_energy_eV_per_atom": 4.95, "band_gap_eV": 0.24, "gap_is_direct": false, "least_direct_gap_eV": 0.28, "density_g_per_cm3": 7.59, "volume_Å3_per_atom": 21.86, "magnetic_order": "none", "formation_energy_with_spin_orbit_eV_per_atom": -0.786, "band_gap_with_spin_orbit_eV": 0.19, "least_direct_gap_with_spin_orbit_eV": 0.19, "dimensions_of_bonding": 2, "is_polar": true, "nearest_neighbours_Å": {"Ta–Se": 2.44, "Rh–Se": 2.48}, "neighbours": {"Rh1 and Rh2": "6 Se at 2.48 to 2.54 Å and 2 Ta at 3.01 to 3.02 Å [RhSe₆ octahedron, angles 83 to 106°]", "Ta1 and Ta2": "6 Se at 2.44 to 2.74 Å and 2 Rh at 3.01 to 3.02 Å [TaSe₆ octahedron, uneven bonds, angles 80 to 107°]", "Se1 and Se7": "3 Rh at 2.48 to 2.49 Å", "Se2 and Se4": "1 Rh at 2.51 to 2.52 Å and 2 Ta at 2.56 Å", "Se3 and Se5": "3 Ta at 2.62 to 2.74 Å", "Se6 and Se8": "1 Ta at 2.44 Å and 2 Rh at 2.54 Å"}, "shortest_distances_of_other_pairs_Å": {"Rh–Rh": 3.58, "Ta–Ta": 3.58}, "lowest_mixture_of_other_formulas": [{"formula": "RhSe2", "space_group": "Pnma", "share_of_atoms": 0.5, "formation_energy_eV_per_atom": -0.525, "structure_is_from": "the Materials Project"}, {"formula": "TaSe2", "space_group": "P6_3/mmc", "share_of_atoms": 0.5, "formation_energy_eV_per_atom": -0.938, "structure_is_from": "the Materials Project"}], "energy_above_that_mixture_meV_per_atom": -57}, "structure": {"cell": {"a": 3.58, "b": 11.819, "c": 12.401}, "sites": [["Rh", "2a", 0, 0.0327, 0], ["Rh", "2a", 0, 0.2441, 0.4957], ["Ta", "2a", 0, 0.5514, 1.0014], ["Ta", "2a", 0, 0.7619, 0.4965], ["Se", "2a", 0, 0.0618, 0.3947], ["Se", "2a", 0, 0.1846, 0.8581], ["Se", "2a", 0, 0.3492, 0.1095], ["Se", "2a", 0, 0.3946, 0.6396], ["Se", "2a", 0, 0.56, 0.3897], ["Se", "2a", 0, 0.697, 0.8618], ["Se", "2a", 0, 0.8506, 0.1006], ["Se", "2a", 0, 0.9097, 0.6344]], "relaxed_in": "r²SCAN+rVV10", "before_relaxation": {"source": "a guess, made by putting other elements into another crystal's structure, and relaxing or resizing it with learned potentials", "space_group": "Pmn2_1", "cell": {"a": 3.61, "b": 11.857, "c": 12.915}, "sites": [["Rh", "2a", 0, 0.0298, 0], ["Rh", "2a", 0, 0.2477, 0.4917], ["Ta", "2a", 0, 0.5488, 0.9981], ["Ta", "2a", 0, 0.7665, 0.4943], ["Se", "2a", 0, 0.0635, 0.4001], ["Se", "2a", 0, 0.1815, 0.8616], ["Se", "2a", 0, 0.3443, 0.1019], ["Se", "2a", 0, 0.3987, 0.6306], ["Se", "2a", 0, 0.5621, 0.3911], ["Se", "2a", 0, 0.6946, 0.8637], ["Se", "2a", 0, 0.8458, 0.092], ["Se", "2a", 0, 0.9128, 0.6286]]}}, "notes_on_the_results": {"notes": ["With a gap as narrow as this crystal's, r²SCAN+rVV10 can put the wrong valley lowest, as it does in Ge.", "Through its 6 Se, each Rh shares edges with 4 Rh and 2 Ta. Through its 6 Se, each Ta shares edges with 2 Rh and 4 Ta.", "The strongest bonds, judged by their lengths, form layers, and the shortest contact between those is Se–Se at 3.62 Å.", "No moments survive from a start with parallel spins.", "The band gap is indirect, from a point near k = (0.09, 0.17, 0) to Γ. At their nearest, the two edges' k-points lie 0.18 Å⁻¹ apart. The least direct gap lies at Γ. Here k is in the reciprocal axes of the conventional cell.", "Spin–orbit coupling changes the gap by at most a third, and on average narrows the direct gaps by under a third of the least one, so the bands are taken not to be inverted by it. Its band edges weren't searched for again with spin–orbit coupling, so its gap with that may be too wide.", "In r²SCAN+rVV10, a gap as narrow as this crystal's is often half the real one, or less."]}, "run_times": {"relaxation_and_ground_state": ["The learned potential PET-MAD, first guess at the structure, which DFT may not use (24 atoms): 15 s on 4 vCPUs (AMD EPYC).", "r²SCAN+rVV10 single point, 3 runs (24 atoms): from 21 s (20 k-points, spin-polarised) to 48 s (96 k-points) on 16 vCPUs (Intel Xeon), summing to 90 s.", "r²SCAN+rVV10 single point, 2 runs (24 atoms, 24 k-points): 43 s and 44 s (light settings) on 4 vCPUs (Intel Xeon).", "r²SCAN+rVV10 relaxation, 2 runs (24 atoms): 27 s (40 k-points, 9 steps) and 55 s (108 k-points, 2 steps) on 16 vCPUs.", "r²SCAN+rVV10 single point with band energies, 2 runs (24 atoms, 60 k-points): 31 s (bands at 14 k-points) and 75 s (bands at 88 k-points) on 16 vCPUs (Intel Xeon).", "r²SCAN+rVV10+SOC single point with band energies (24 atoms, 24 k-points, bands at 11 k-points): 1.7 min on 16 vCPUs (Intel Xeon).", "Together these used 1.8 vCPU-hours."]}}